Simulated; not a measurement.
{"formula": "Ca2Mg3Zn3Ge3", "space_group": "P-62m", "property": "Bader charges", "method": {"name": "r²SCAN, with Bader's analysis of the density", "program": "our DFT code", "known_error": "In our tests on over 100 crystals, our DFT code's and VASP's mean charges of an element differed by 0.01 e in the median, and by about 0.3 e at most, in perchlorates, where our DFT code's match a calculation with all the electrons."}, "notes": ["A Bader charge is not an oxidation state: in a salt it's usually smaller, and in an alloy it also counts how the atoms share the space.", "Our own script averages the atoms' charges, and gives any maximum of the density on a bond between two like atoms of a non-metal or metalloid to those atoms.", "Electrons between the atoms, as in an electride, count as an atom's unless the density has a maximum there."], "values": {"mean_charges_e": {"Ca": 1.4, "Mg": 1.53, "Zn": -0.57, "Ge": -1.89}, "mean_basin_volumes_Å3": {"Ca": 15.1, "Mg": 7.0, "Zn": 22.5, "Ge": 35.5}}, "structure": {"cell": {"a": 7.903, "c": 4.162}, "sites": [["Ca", "2c", "1/3", "2/3", 0], ["Mg", "3g", 0.2815, 0, 0.5], ["Zn", "3f", 0.807, 0, 0], ["Ge", "3g", 0.6228, 0, 0.5]], "relaxed_in": "r²SCAN", "starting_structure": "a calculated one, made by putting other elements into a structure from the Materials Project or the Crystallography Open Database and relaxing it with the learned potential PET-OMat"}, "ground_state": {"method": "r²SCAN", "program": "our DFT code", "energy_above_hull_meV_per_atom": 19, "magnetic_order": "none"}, "run_times": {"this_property": ["Our DFT code, r²SCAN single point with Bader charges (11 atoms, 588 k-points): 53 s on 4 vCPUs (AMD EPYC)."]}}